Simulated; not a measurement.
{"formula": "NaHg2O2I", "space_group": "P6_222", "property": "dielectric response", "method": {"name": "r²SCAN perturbation theory, at 0 K", "program": "dft", "known_error": "In our tests against measurements, in r²SCAN, electronic permittivities of main-group and closed-shell compounds were typically 4% too high (65 crystals), and static ones under 20 were 4% off (85, mostly measured at room temperature)."}, "notes": ["The indices and the reflectance, at normal incidence, hold well below the gap and above the vibrations, and the polarisability is by Clausius and Mossotti's relation. A single permittivity is a mean over directions, and the single index and the reflectance follow from the mean electronic permittivity. The principal indices are listed lowest first, and the birefringence is their spread.", "Tensors have x along a and y in the plane of a and b, and a Born tensor is that of the atom at its site's listed position, with a row for each direction of the field.", "The listed frequencies are harmonic, at Γ and transverse, with each degenerate set given once. Stability away from Γ wasn't calculated.", "The static permittivity is for a cell that keeps its shape, so it leaves out any part from a piezoelectric strain.", "The values leave out spin–orbit coupling.", "The remaining notes are on the crystal's structure and ground state.", "The gap in r²SCAN is typically 20 to 30% too narrow, by our tests.", "With spin–orbit coupling a gap in r²SCAN is usually too narrow, so it needn't be nearer the real one than the gap without."], "caution": "Some of these results are doubtful; see the notes after them.", "values": {"static_permittivity": 9.57, "electronic_permittivity": 4.85, "ionic_permittivity": 4.72, "refractive_index": 2.2, "principal_refractive_indices": [2.055, 2.274, 2.274], "birefringence": 0.219, "reflectance_below_the_gap": 0.141, "electronic_polarisability_Å3_per_formula_unit": 17.6, "static_permittivity_tensor": [[10.1, 0, 0], [0, 10.1, 0], [0, 0, 8.53]], "electronic_permittivity_tensor": [[5.17, 0, 0], [0, 5.17, 0], [0, 0, 4.22]], "born_charges_e": [{"site": "Na", "mean": 1.24, "tensor": [[1.33, 0, 0], [0, 1.27, 0], [0, 0, 1.12]]}, {"site": "Hg", "mean": 2.03, "tensor": [[2.38, -0.08, 0], [-1.02, 2.41, 0], [0, 0, 1.31]]}, {"site": "O", "mean": -1.84, "tensor": [[-2.82, 0, 0.01], [0, -1.61, 0], [-0.29, 0, -1.1]]}, {"site": "I", "mean": -1.62, "tensor": [[-1.33, 0, 0], [0, -1.99, 0], [0, 0, -1.53]]}], "infrared_active_frequencies_cm-1": [22, 62, 63, 70, 85, 119, 129, 131, 174, 186, 264, 511, 535, 593], "permittivity_that_each_adds": [0.15, 0.76, 1.03, 0.24, 0.92, 0.19, 0.01, 0.03, 0.37, 0.09, 0.37, 0.17, 0.0, 0.38], "other_optical_frequencies_cm-1": [19, 24, 43, 62, 62, 69, 72, 74, 88, 113, 144, 153, 194, 202, 282, 428, 438, 509, 544, 593], "highest_polar_longitudinal_frequency_cm-1": 629}, "structure": {"cell": {"a": 6.692, "c": 10.117}, "sites": [["Na", "3a", 0, 0, 0], ["Hg", "6f", 0.5, 0, 0.167], ["O", "6j", 0.1497, 0.2994, 0.5], ["I", "3d", 0.5, 0, 0.5]], "relaxed_in": "r²SCAN", "starting_structure": "a measured one from the Crystallography Open Database"}, "ground_state": {"method": "r²SCAN", "program": "dft", "energy_above_hull_meV_per_atom": 0, "magnetic_order": "none"}, "notes_on_the_results": {"notes": ["The k-mesh may be coarse for the vibrations. It wasn't refined further, since a small error in their forces would change the static permittivity by under 4%.", "Of the 4.72 that the ions add to the mean permittivity, 1.03 comes from the vibration at 63 cm⁻¹ (kinetic energy 77% I and 22% Hg), 0.92 from that at 85 cm⁻¹ (76% I and 22% Hg) and 0.76 from that at 62 cm⁻¹ (56% I and 33% Hg). The lowest vibration that adds 0.1 or more is at 22 cm⁻¹ (71% Hg and 23% I), and adds 0.15. The polar vibrations' mean frequency, weighted by what each adds and taken over inverse squares, is 70 cm⁻¹.", "The lowest optical vibration's kinetic energy is 68% Hg and 21% I, and the highest one's 91% O.", "The lowest frequency is too near zero to tell whether the crystal would distort, since for such a vibration a real one under 20 cm⁻¹ can't be told from an imaginary one."]}, "run_times": {"this_property": ["r²SCAN DFPT Γ-point phonons, permittivity and Born charges with their ground state (18 atoms, 48 k-points, further k-points of its own for the field's response): 78 s on 16 vCPUs (AMD EPYC)."]}}